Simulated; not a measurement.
{"formula": "GaP", "space_group": "P6_3mc", "property": "dielectric response", "method": {"name": "r²SCAN perturbation theory, at 0 K", "program": "dft", "known_error": "In our tests against measurements, in r²SCAN, electronic permittivities of main-group and closed-shell compounds were typically 4% too high (65 crystals), and static ones under 20 were 4% off (85, mostly measured at room temperature)."}, "notes": ["The indices and the reflectance, at normal incidence, hold well below the gap and above the vibrations, and the polarisability is by Clausius and Mossotti's relation. A single permittivity is a mean over directions, and the single index and the reflectance follow from the mean electronic permittivity. The principal indices are listed lowest first, and the birefringence is their spread.", "Tensors have x along a and y in the plane of a and b, and a Born tensor is that of the atom at its site's listed position, with a row for each direction of the field.", "The listed frequencies are harmonic, at Γ and transverse, with each degenerate set given once. Stability away from Γ wasn't calculated.", "The static permittivity is for a cell that keeps its shape, so it leaves out any part from a piezoelectric strain.", "The remaining notes are on the crystal's structure and ground state.", "The gap in r²SCAN is typically 20 to 30% too narrow, by our tests."], "structure": {"cell": {"a": 3.843, "c": 6.334}, "sites": [["Ga", "2b", "1/3", "2/3", 0], ["P", "2b", "1/3", "2/3", 0.3739]], "relaxed_in": "r²SCAN", "starting_structure": "a calculated one from the Open Quantum Materials Database"}, "values": {"static_permittivity": 11.1, "electronic_permittivity": 9.19, "ionic_permittivity": 1.93, "refractive_index": 3.03, "principal_refractive_indices": [3.011, 3.011, 3.072], "birefringence": 0.061, "reflectance_below_the_gap": 0.254, "electronic_polarisability_Å3_per_formula_unit": 7.08, "static_permittivity_tensor": [[10.9, 0, 0], [0, 10.9, 0], [0, 0, 11.6]], "electronic_permittivity_tensor": [[9.07, 0, 0], [0, 9.07, 0], [0, 0, 9.44]], "born_charges_e": [{"site": "Ga", "mean": 2.1, "tensor": [[2.04, 0, 0], [0, 2.04, 0], [0, 0, 2.2]]}, {"site": "P", "mean": -2.1, "tensor": [[-2.04, 0, 0], [0, -2.04, 0], [0, 0, -2.2]]}], "infrared_active_frequencies_cm-1": [357, 360], "permittivity_that_each_adds": [0.72, 1.22], "other_optical_frequencies_cm-1": [82, 234, 350, 375], "highest_polar_longitudinal_frequency_cm-1": 396}, "measured": ["Measured on GaP (F-43m): electronic permittivity 9.04 (300 K).", "Measured on GaP (F-43m): electronic permittivity 9.11 (300 K).", "Measured on GaP (F-43m): electronic permittivity 9.1 (optical dielectric constant).", "Measured on GaP (F-43m): highest zone-centre phonon 364.8 cm⁻¹ (far-infrared ellipsometry).", "Measured on GaP (F-43m): highest zone-centre phonon 364.2 cm⁻¹ (far-infrared ellipsometry).", "Measured on GaP (F-43m): refractive index 3.0137 (at 4000 nm, minimum deviation).", "Measured on GaP (F-43m): refractive index 2.964 (at 10000 nm).", "Measured on GaP (sphalerite, F-43m): refractive index 3.37.", "Measured on GaP (cubic, F-43m): static permittivity 11.1.", "Measured on GaP (zincblende, F-43m): static permittivity 11.1 (298 K).", "Measured on GaP (zincblende, F-43m): static permittivity 11.1 (300 K).", "Measured on GaP (zincblende, F-43m): zone-centre LO phonon 401.9 cm⁻¹ (300 K, infrared reflection or Raman).", "Measured on GaP (F-43m): zone-centre LO phonon 12.08 THz, or 402.9 cm⁻¹.", "Measured on GaP (zinc blende, F-43m): zone-centre LO phonon 12.06 THz (298 K, Raman)."], "ground_state": {"method": "r²SCAN", "program": "dft", "energy_above_hull_meV_per_atom": 10, "magnetic_order": "none"}, "notes_on_the_results": {"notes": ["Of the 1.93 that the ions add to the mean permittivity, 1.22 comes from the vibration at 360 cm⁻¹ (kinetic energy 69% P and 31% Ga) and 0.72 from that at 357 cm⁻¹ (69% P and 31% Ga). The polar vibrations' mean frequency, weighted by what each adds and taken over inverse squares, is 359 cm⁻¹.", "The lowest optical vibration's kinetic energy is 74% Ga and 26% P, and the highest one's 99% P.", "The remaining notes are on the crystal's structure and ground state.", "The crystal lies 10 meV per atom above another structure of this formula, a measured one (COD 9008846) in space group F-43m."]}, "run_times": {"this_property": ["r²SCAN DFPT Γ-point phonons, permittivity and Born charges with their ground state (4 atoms, 245 k-points, 1,568-point k-mesh for the field's response in a reduced basis): 2.5 min on 4 vCPUs (AMD EPYC)."]}}